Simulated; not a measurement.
{"formula": "SbO2", "space_group": "Pna2_1", "property": "refractive index and optical absorption", "method": {"name": "r²SCAN by independent particles, moved to HSE06's gap, without excitons, local fields, phonons or spin–orbit coupling", "program": "dft", "known_error": "In our tests on 54 crystals with direct gaps over 1.2 eV, it missed the refractive index measured below the gap by 3% on average, while Abbe numbers were about a quarter too high, and absorption near the edge was often only half the measured."}, "notes": ["If p, d or f levels of Sb form a band edge, spin–orbit coupling mixes them, which can brighten a weak or forbidden transition, though not one that parity forbids, and can shrink the spread between polarisations.", "The onsets share the error of HSE06's gap. In our tests on 31 oxides and halides of Zn, Cd, Ga, In, Ge, Sn or Sb, HSE06's gap was nearly always narrower than the measured one, by 0.55 eV on average.", "Coordinates of k are in the reciprocal axes of the conventional cell.", "The remaining notes are on the crystal's structure and ground state.", "The gap in r²SCAN is typically 20 to 30% too narrow, by our tests."], "values": {"refractive_index_at_long_wavelengths": 2.14, "electronic_permittivity": 4.57, "refractive_index_at_589_nm": 2.21, "refractive_index_at_589_nm_by_polarisation": {"along a": 2.25, "along b": 2.13, "along c": 2.24}, "birefringence_at_long_wavelengths": 0.104, "birefringence_at_589_nm": 0.122, "abbe_number": 22, "onset_of_direct_absorption_at_1_per_μm_eV": 3.58, "onset_above_band_gap_eV": 0.29, "onset_of_direct_absorption_at_10_per_μm_eV": 4.38, "direct_absorption_at_589_nm_per_μm": 0, "efficiency_of_an_ideal_solar_cell_0.5_μm_thick_by_direct_absorption_percent": 1.1}, "measured": ["Measured: refractive index 2 (cervantite, at 589 nm).", "Measured: refractive index 2 (cervantite, at 589 nm, single value listed)."], "structure": {"cell": {"a": 5.458, "b": 4.839, "c": 11.852}, "sites": [["Sb", "4a", 0.0228, 0.0378, 0], ["Sb", "4a", 0.1303, 0.5011, 0.2485], ["O", "4a", 0.0772, 0.8011, 0.8051], ["O", "4a", 0.1502, 0.6658, 0.4064], ["O", "4a", 0.1537, 0.2976, 0.6925], ["O", "4a", 0.1811, 0.34, 0.0942]], "relaxed_in": "r²SCAN", "starting_structure": "a measured one from the Crystallography Open Database"}, "ground_state": {"method": "r²SCAN", "program": "dft", "energy_above_hull_meV_per_atom": 0, "magnetic_order": "none"}, "notes_on_the_results": {"notes": ["Every transition is moved up by 0.67 eV, which makes the least direct gap 3.32 eV, as in HSE06. The band gap in HSE06 is 3.29 eV, and without phonons nothing is absorbed between the two.", "The transition across r²SCAN's least direct gap, at a point near k = (0, 0, 0.22), is weak: its Kane energy 2|p|²/m is 0.05 eV, as a mean over polarisations (0.00 along a, 0.16 along b and 0.00 along c). The first transition at that point whose mean Kane energy is 1 eV or more lies 0.88 eV higher.", "Some polarisation reaches 1 per μm at 3.41 eV, and at 3.91 eV all of them do, a spread of 0.51 eV. By axis, it is first reached at 3.68 eV along a, 3.41 eV along b and 3.91 eV along c.", "Up to 10 eV, the mean ε₂, smoothed, has peaks of 4.2 at 5.0 eV, 5.7 at 7.4 eV and 5.5 at 8.4 eV."]}, "run_times": {"this_property": ["HSE06 single point with band energies (24 atoms, 36 k-points, bands at 6 k-points): 64 s on 16 vCPUs (AMD EPYC).", "r²SCAN single point with independent-particle optics, 2 runs (24 atoms, 60 k-points): 35 s (1 k-point for the optics, 37 empty bands) and 11 min (69 empty bands) on 4 vCPUs (AMD EPYC).", "Together these used 65 vCPU-minutes."]}}